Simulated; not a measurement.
{"formula": "IrPd3Ge2", "space_group": "Ibam", "property": "orbital make-up of the electronic states", "method": {"name": "r²SCAN, with Löwdin's projections of the states", "program": "our DFT code", "known_error": "In our tests on 61 crystals, our DFT code and VASP agreed within 0.05 eV on a centre and 1 point on a share nine times in ten, but another choice of orbitals often changes a share by 10 to 60% of itself, and typically moves a centre by 0.1 eV, or by 0.3 for an early metal's d and 0.7 for a metal's p."}, "notes": ["Our DFT code projects the states on free atoms' orbitals, made orthogonal by Löwdin's method, and our own script averages over energy, so counts and shares are approximate.", "A shell's centre is the mean energy of the middle 80% of its filled states, over all its element's atoms, and its marks are the means around their 10% and 90% points. Its count includes its share of the bonds, so a formally empty shell has one too.", "Energies are from the Fermi level, and states are counted down to −12 eV, or −17 for Ge 4s and Ge 4p. A shell may have gaps between its marks, so its centre is a mean and needn't be a level. Weight in a distant band can pull a mark far out, and the centre too.", "Densities of states are of both spins, and are converged to about 5%, except beside narrow peaks and in dips. Those at the Fermi level are averaged over about 0.1 eV, so beside a steep edge they take in its tail.", "The rest of the states lies in shells that aren't named, such as most elements' outer s, or in no orbital, as between the atoms. Most metals' empty p shells aren't projected on, so their neighbours' counts and shares take in part of that weight.", "These states are calculated without spin–orbit coupling, which would split Ir 5d."], "structure": {"cell": {"a": 5.419, "b": 12.671, "c": 5.47}, "sites": [["Ir", "4a", 0, 0, 0.25], ["Pd", "4b", 0.5, 0, 0.25], ["Pd", "8j", 0.2314, 0.3141, 0], ["Ge", "8j", 0.2325, 0.1249, 0]], "relaxed_in": "r²SCAN", "starting_structure": "a calculated one from the Alexandria database"}, "values": {"filled_shells": {"Ir 5d": {"electrons_per_atom": 8.1, "centre_eV": -2.86, "lower_mark_eV": -5.8, "upper_mark_eV": -0.7}, "Pd 4d": {"electrons_per_atom": 9.3, "centre_eV": -2.89, "lower_mark_eV": -5.0, "upper_mark_eV": -1.2}, "Ge 4s": {"electrons_per_atom": 1.4, "centre_eV": -9.2, "lower_mark_eV": -10.6, "upper_mark_eV": -2.6}, "Ge 4p": {"electrons_per_atom": 2.7, "centre_eV": -4.04, "lower_mark_eV": -6.0, "upper_mark_eV": -0.9}}, "states_at_the_fermi_level_per_eV_per_atom": 0.35, "mean_states_per_eV_per_atom_in_ranges_from_the_fermi_level": {"−1.5 to 0 eV": 0.9, "−0.3 to 0 eV": 0.46, "0 to 0.3 eV": 0.28, "0 to 1.5 eV": 0.19}, "shares_at_the_fermi_level_percent": {"Pd 4d": 39, "Ge 4p": 24, "Ir 5d": 22, "Ge 4s": 8, "the rest": 7}, "states_at_the_fermi_level_per_eV_per_atom_of_its_element": {"Ir 5d": 0.46, "Pd 4d": 0.27, "Ge 4s": 0.09, "Ge 4p": 0.25}}, "ground_state": {"method": "r²SCAN", "program": "our DFT code", "energy_above_hull_meV_per_atom": 64, "magnetic_order": "none"}, "notes_on_the_results": {"notes": ["Within 1.5 eV of the Fermi level the density of states, per eV and atom and averaged over about 0.1 eV, is highest (1.45) at −1.30 eV. Within 1.5 eV of the Fermi level it is lowest (0.13) at +0.85 eV."]}, "run_times": {"this_property": ["Our DFT code, r²SCAN single point with density of states (12 atoms, 7×7×7 k-mesh, 13×13×13 k-mesh for the density of states): 25 s on 16 vCPUs (AMD EPYC)."]}}